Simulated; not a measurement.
{"step": "cyclo[BBB]* → BBB*", "face": "Ir(111)", "about": "Part of a survey of atoms and small clusters of C, B, Si and P, some with N or O, which a precursor or co-reactant might leave in the thermal atomic layer deposition of Ir on itself. The slab was cut from the crystal at rev-vdW-DF2's lattice (a = 3.859 Å), and is 11.1 Å thick, with its lowest 67% of atoms held. In rev-vdW-DF2's tests of this slab with Cl, CO and an adatom, a finer k-mesh than the energies' moved an energy of adsorption by up to 0.02 eV (1.0%), a wider cell (where the site was the same) by 0.05 eV (2.3%), and more held layers by 0.06 eV (2.9%), where the percentages are of those energies' mean size.", "method": "Plane-wave PAW DFT in our DFT code. rev-vdW-DF2 made the structures and vibrations, from starts that learned potentials proposed, and r²SCAN+rVV10, optB88-vdW and RPBE are single points on those structures. optB88-vdW is close kin to rev-vdW-DF2, so their agreement shows little, and RPBE has no dispersion, so it binds large fragments too weakly. A star marks what is adsorbed. Each fragment is alone in its cell on a clean face, where a film that grows is crowded and rough. Energies are electronic, with no zero-point energy unless they say so. The slab is Ir96, with its lowest 64 atoms held, in a cell of 1.03 nm² by 25 Å, with a dipole correction. Its k-mesh is 2×2 shifted for structures and 3×3 shifted for energies, which are extrapolated from a Gaussian smearing of 0.2 eV. Each energy had a search for lower electronic states. rev-vdW-DF2's also tested for a magnet, and the other methods have spin only where it found one. Wavenumbers are with the slab held still, so by the reduced mass the stretch of a bond to one of its atoms is too low, by up to about half where that atom is much the lighter. Reactants and products are each at their lowest found, and apart, from runs that aren't among those timed here. Atoms count as bonded within 1.22 times the sum of their covalent radii plus 0.1 Å, and hollows of different stacking aren't told apart.", "search": "The learned potential PET-MAD began 18 scans and 40 guesses with the bonds half made, and refined the lowest. DFT tried 1 of the lowest paths, and a lower one may exist. Moves between sites and conformers are taken to be faster than the step. One calculator jumped between all these structures, which is the likely cause of any warning on its trajectory's energy.", "known_errors": ["Against 15 barriers of small molecules on Ru, Rh, Ir and NiAl, derived from measurements (three are those of functionals that match molecular beams, one of them RPBE), the mean absolute error was 0.41 eV (46% of the mean size) in rev-vdW-DF2, 0.50 (55%) in r²SCAN+rVV10, 0.35 (39%) in optB88-vdW and 0.16 (18%) in RPBE. On average rev-vdW-DF2 put the 7 from the gas 0.56 eV (77%) too low, the 5 splittings on the surface 0.29 eV (31%) too low and the 3 recombinations 0.28 eV (22%) too high. In rev-vdW-DF2, 29 differences between them of over 0.2 eV (0.87 on average) were 58% off, and 86% had the right sign. So rev-vdW-DF2 missed our pass mark (0.2 eV and 25%, with differences under 50% off and 85% right in sign). RPBE met it. Trends between faces are barely tested. No measured case had a halogen, a precursor or a large ligand, or was on Mo or a silicide.", "No measured case had B, Si, P, a bare cluster or a C–C scission, and the error in an energy of formation grows with each atom.", "A random 162 steps were searched again on PET-MAD alone, about three times as hard and from another seed. In rev-vdW-DF2 its top was over 0.1 eV lower (about 14% of a typical barrier) in 24, and that much higher in 11. Only 10 of the lower ones were converged saddles that lead to the products, and those were at most 0.5 eV lower.", "As a test of the program alone, VASP made r²SCAN+rVV10 single points on the same structures for 1099 steps of smaller fragments without spin. Its barriers differed from our DFT code's by a mean 0.004 eV (0.6% of their mean size), and by at most 0.03."], "outcome": "On the lowest proposed path DFT found no saddle, and its start relaxed straight to the products. The top is no stationary point: DFT relaxed it with its reacting coordinates held where PET-MAD's path was highest, and with springs on any other bond within the adsorbate that was about to part.", "rates": {"about": "By transition-state theory, at kT/h over the highest in free energy of the top and the two sides, with no tunnelling, diffusion or count of equivalent paths. Where two fragments meet, a constant is per site, and is to be multiplied by both coverages. The adsorbate's atoms vibrate harmonically on a rigid slab, with imaginary modes and those under 50 cm⁻¹ raised to that, which understates the entropy of what is loosely bound.", "°C": [200, 300, 400], "backward": {"rev-vdW-DF2_zero_point_change_to_the_top_eV": -0.02, "rev-vdW-DF2_prefactor_over_the_top_at_300_°C_per_s": "6.4e+12", "log10_rate_constant_per_s": {"rev-vdW-DF2": [1.2, 3.3, 4.7], "r²SCAN+rVV10": [0.6, 2.7, 4.3], "optB88-vdW": [1.1, 3.2, 4.6], "RPBE": [1.4, 3.4, 4.8], "range": [0.8, 0.7, 0.5], "range_without_RPBE": [0.6, 0.6, 0.4]}}}, "in_rev-vdW-DF2": {"apart": {"BBB*": "B to 3 Ir (×3)"}, "along_the_path": {"top": {"eV_against_the_top_on_the_structures_mesh": 0.0, "parting_B2–B3_Å": 1.76, "bonded": "B to 3 Ir (×2); B to 2 Ir"}, "after": {"eV_against_the_top_on_the_structures_mesh": -0.92, "parting_B2–B3_Å": 3.05, "bonded": "B to 3 Ir (×3)"}}, "at_the_top": {"bonds_to_the_slab_Å": {"B1–Ir(s)": [2.03, 2.1, 2.41], "B2–Ir(s)": [2.05, 2.11, 2.31], "B3–Ir(s)": [2.03, 2.05]}, "own_bonds_Å": {"B1–B2": 1.85, "B1–B3": 1.73, "B2–B3": 1.76}, "bader_charge_e": 0.53, "bader_charges_e": {"B1": 0.19, "B2": 0.2, "B3": 0.14}, "work_function_eV": {"clean": 5.75, "with_it": 5.5}, "d_band_centre_of_the_bonded_atoms_when_clean_eV": -2.13, "largest_move_of_a_slab_atom_Å": 0.23, "wavenumbers_cm-1": "212 266 461 488 550 559 620 702 741", "structure_Å": "B1 0.00 0.00 1.43; B2 1.85 0.02 1.39; B3 0.92 -1.47 1.51; Ir(s) 0.87 1.16 0.00; Ir(s) -0.57 -1.53 0.10; Ir(s) -1.82 0.91 0.13; Ir(s) 2.37 -1.55 0.08; Ir(s) 3.57 0.90 0.15"}}, "notes": ["cyclo[BBB]* has no energy, as it relaxed to BBB*."], "run_times": ["a search for a fragment's poses with the learned potential PET-MAD (99 atoms): 936 s on 16 vCPUs (AMD EPYC).", "a search for a step's saddles with the learned potential PET-MAD (99 atoms): 632 s on 16 vCPUs (Intel Xeon).", "rev-vdW-DF2 search for a saddle and its ends in our DFT code, with the learned potential PET-MAD choosing the steps (99 atoms): 557 s on 16 vCPUs (Intel Xeon).", "rev-vdW-DF2 relaxation of a slab in our DFT code (96 atoms): 58 s on 16 vCPUs (AMD EPYC).", "rev-vdW-DF2 single point on a slab in our DFT code, with a search for lower electronic states, 3 runs (96 to 99 atoms): 31 to 681 s each on 16 vCPUs (AMD EPYC, Intel Xeon).", "r²SCAN+rVV10 single point on a slab in our DFT code, with a search for lower electronic states, 2 runs (96 to 99 atoms): 200 to 311 s each on 16 vCPUs (AMD EPYC).", "optB88-vdW single point on a slab in our DFT code, with a search for lower electronic states, 2 runs (96 to 99 atoms): 49 to 70 s each on 16 vCPUs (AMD EPYC).", "RPBE single point on a slab in our DFT code, with a search for lower electronic states, 2 runs (96 to 99 atoms): 55 to 59 s each on 16 vCPUs (AMD EPYC).", "rev-vdW-DF2 force constants of an adsorbate by finite differences in our DFT code (99 atoms): 382 s on 16 vCPUs (AMD EPYC)."]}